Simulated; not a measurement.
{"material": "amorphous Ti₀.₈Y₀.₂O₁.₉ on Si", "family": "amorphous insulators on silicon, germanium and other cubic channels", "design": {"channel": "Si", "host": "Ti", "guest": "Y", "share": 0.2, "nitrogen": 0}, "what": "one periodic stack of amorphous Ti₀.₈Y₀.₂O₁.₉ and Si(001), with two interfaces", "formula": "Ti32Y8O92Si88", "method": "A stack is periodic, with two abrupt interfaces on Si(001), and has no native oxide, interlayer, hydrogen or fixed charge. The insulator has just enough extra anions to take the electrons of the faces' cut bonds. The insulator was melted and quenched between the faces by the learned potential PET-MAD, with every mass set to 25 u, under restraints that keep the channel whole, its back bonds free of anions, the anions apart and the film unpolarised. Then r²SCAN relaxed it for up to about eight steps at one k-point, with the channel's inner planes held, and lined up the two sides by the potentials at their atoms. The insulator's edges are medians over 6 cells of the glass alone, which PET-MAD quenched and r²SCAN relaxed. They are from PBE0 with 1/ε∞ of exact exchange, in one snapshot of PET-MAD's zero-point and 300 K vibrations. The channel's edges are HSE06's at r²SCAN's lattice, with the valence edge raised as spin–orbit coupling raises r²SCAN's. The code is our DFT code, but for the channel's lattice and spin–orbit shift and the glass's ε∞, which are VASP's.", "check_against_measurements": {"summary": "This method failed its check, against internal photoemission from one group on 12 channels and photoemission from seven groups on silicon. Between channels, a change in the insulator's conduction edge over the channel's valence edge was 0.68 eV off (root mean square), where 0.5 was allowed and predicting no change gives 0.70. A change of insulator was 0.69 eV off for electrons, against 0.64, and 0.87 for holes, against 0.92. Without silica, both were about twice as far off as predicting no change. Against internal photoemission, the conduction edges of insulators other than silica lay 0.5 eV too low on silicon, on average, and 0.5 eV too high on germanium. Barriers for holes were 0.7 eV too high on average, and Al₂O₃'s and HfO₂'s on silicon 0.9 to 2.3 eV too high. Nine of the alloy channels weren't compared, SiGe among them. The channel's gap, which the barrier for electrons subtracts, is unchecked, as are the density, the permittivity and the bonds.", "properties": {}}, "caveats": ["The potential feels no long-range field, and it sets where the ions near the interface end up, and so the interface's dipole. Melting eight pairs again in r²SCAN moved their mean barriers by up to 0.7 eV, and the standard errors leave that out.", "A stack has a gap if r²SCAN gives it over 0.3 eV at its one k-point. The others are averaged in, and the mean is unsound if they are the majority.", "By our own rule, a cell is partly crystallised if its cations' strongest Bragg peak is over half a perfect crystal's. Glassy ones have 0.15 to 0.4 of it, and some lie between.", "The hybrid's gaps of these glasses can miss those of real films by about 2 eV either way. Silica's is 9.9 eV against a measured 8.9 (Afanas'ev and Stesmans, 2000)."], "against_photoemission": "This very pair wasn't compared. In the check's TiO₂ on Si, the barrier for holes is 1.13 eV above one group's measured value. This design may miss by another amount.", "this_stack": {"electron_barrier_ev": null, "hole_barrier_ev": null, "r2scan_gap_at_one_k_point_ev": 0.135}, "mean_of_all_stacks": {"electron_barrier_ev": null, "hole_barrier_ev": null, "percent_with_a_gap": 40.0}, "partly_crystallised": false, "strongest_bragg_peak_of_the_cations": 0.245, "mean_atom_of_the_channel_faces": {"bonds_to_insulator_anions": 2.062, "bonds_to_insulator_cations": 0.0, "bonds_along_the_face": 0.0, "share_with_under_four_bonds": 0.0}, "largest_force_left_ev_angstrom": 0.131, "quench_ps": 13.8, "structure_from_learned_potential": {"lattice_angstrom": [[10.88, 0.0, 0.0], [0.0, 10.88, 0.0], [0.0, 0.0, 30.526]], "sites_fractional": [["Si", 0.9696, 0.9687, 0.4471], ["Si", 0.2367, 0.2647, 0.4441], ["Si", 0.9922, 0.4729, 0.4435], ["Si", 0.2748, 0.7813, 0.4472], ["Si", 0.4907, 0.977, 0.4512], ["Si", 0.7796, 0.2754, 0.4452], ["Si", 0.552, 0.5259, 0.4501], ["Si", 0.747, 0.7594, 0.4485], ["Si", 0.1239, 0.376, 0.3936], ["Si", 0.3755, 0.1266, 0.4075], ["Si", 0.1311, 0.8822, 0.4019], ["Si", 0.3832, 0.6232, 0.4081], ["Si", 0.635, 0.38, 0.401], ["Si", 0.8808, 0.1263, 0.4026], ["Si", 0.6224, 0.8755, 0.4012], ["Si", 0.8798, 0.6293, 0.4059], ["Si", 0.9985, 0.2463, 0.3544], ["Si", 0.2544, 0.0072, 0.3576], ["Si", 0.004, 0.7508, 0.3585], ["Si", 0.2569, 0.508, 0.3573], ["Si", 0.5009, 0.2506, 0.3597], ["Si", 0.7494, 0.0033, 0.3577], ["Si", 0.4973, 0.748, 0.3579], ["Si", 0.758, 0.5056, 0.3571], ["Si", 0.125, 0.125, 0.3118], ["Si", 0.375, 0.375, 0.3118], ["Si", 0.125, 0.625, 0.3118], ["Si", 0.375, 0.875, 0.3118], ["Si", 0.625, 0.125, 0.3118], ["Si", 0.875, 0.375, 0.3118], ["Si", 0.625, 0.625, 0.3118], ["Si", 0.875, 0.875, 0.3118], ["Si", 0.0, 0.0, 0.2673], ["Si", 0.25, 0.25, 0.2673], ["Si", 0.0, 0.5, 0.2673], ["Si", 0.25, 0.75, 0.2673], ["Si", 0.5, 0.0, 0.2673], ["Si", 0.75, 0.25, 0.2673], ["Si", 0.5, 0.5, 0.2673], ["Si", 0.75, 0.75, 0.2673], ["Si", 0.125, 0.375, 0.2227], ["Si", 0.375, 0.125, 0.2227], ["Si", 0.125, 0.875, 0.2227], ["Si", 0.375, 0.625, 0.2227], ["Si", 0.625, 0.375, 0.2227], ["Si", 0.875, 0.125, 0.2227], ["Si", 0.625, 0.875, 0.2227], ["Si", 0.875, 0.625, 0.2227], ["Si", 0.0, 0.25, 0.1782], ["Si", 0.25, 0.0, 0.1782], ["Si", 0.0, 0.75, 0.1782], ["Si", 0.25, 0.5, 0.1782], ["Si", 0.5, 0.25, 0.1782], ["Si", 0.75, 0.0, 0.1782], ["Si", 0.5, 0.75, 0.1782], ["Si", 0.75, 0.5, 0.1782], ["Si", 0.125, 0.125, 0.1336], ["Si", 0.375, 0.375, 0.1336], ["Si", 0.125, 0.625, 0.1336], ["Si", 0.375, 0.875, 0.1336], ["Si", 0.625, 0.125, 0.1336], ["Si", 0.875, 0.375, 0.1336], ["Si", 0.625, 0.625, 0.1336], ["Si", 0.875, 0.875, 0.1336], ["Si", 0.0006, 0.9992, 0.0903], ["Si", 0.2488, 0.2478, 0.0894], ["Si", 0.9973, 0.5005, 0.0866], ["Si", 0.2485, 0.7494, 0.0884], ["Si", 0.5017, 0.9989, 0.087], ["Si", 0.7493, 0.2492, 0.0883], ["Si", 0.4983, 0.4997, 0.0899], ["Si", 0.7498, 0.7494, 0.0861], ["Si", 0.1179, 0.3643, 0.0443], ["Si", 0.3727, 0.1235, 0.0438], ["Si", 0.1195, 0.8726, 0.0449], ["Si", 0.3656, 0.6151, 0.0449], ["Si", 0.6197, 0.373, 0.045], ["Si", 0.8755, 0.1206, 0.0456], ["Si", 0.6227, 0.8755, 0.0394], ["Si", 0.8745, 0.6232, 0.0388], ["Si", 0.0152, 0.218, 0.9977], ["Si", 0.2258, 0.0159, 0.0015], ["Si", 0.982, 0.7744, 0.9955], ["Si", 0.2569, 0.4683, 0.0002], ["Si", 0.4727, 0.273, 0.0002], ["Si", 0.7765, 0.9851, 0.9973], ["Si", 0.5092, 0.7183, 0.0016], ["Si", 0.7188, 0.513, 0.9983], ["O", 0.1923, 0.7584, 0.4899], ["O", 0.5763, 0.8206, 0.7948], ["O", 0.5384, 0.4478, 0.496], ["Ti", 0.7946, 0.5016, 0.7561], ["O", 0.7244, 0.2133, 0.8869], ["O", 0.9953, 0.4499, 0.5654], ["O", 0.4186, 0.4626, 0.7128], ["O", 0.2295, 0.1614, 0.7668], ["Ti", 0.8842, 0.1634, 0.9007], ["O", 0.363, 0.2982, 0.6295], ["O", 0.7837, 0.7734, 0.6037], ["O", 0.6294, 0.2134, 0.6625], ["Ti", 0.3117, 0.4225, 0.6612], ["O", 0.7931, 0.0942, 0.8005], ["Y", 0.7308, 0.8401, 0.7362], ["O", 0.9746, 0.9817, 0.5011], ["O", 0.6858, 0.1849, 0.5734], ["O", 0.1779, 0.5102, 0.9598], ["O", 0.3319, 0.969, 0.8032], ["O", 0.0526, 0.7348, 0.9527], ["O", 0.8595, 0.8325, 0.7931], ["O", 0.2519, 0.4358, 0.7843], ["O", 0.8432, 0.8348, 0.6755], ["O", 0.9619, 0.6906, 0.8649], ["O", 0.3578, 0.7219, 0.752], ["Ti", 0.1728, 0.0019, 0.7775], ["O", 0.8423, 0.1814, 0.7127], ["Ti", 0.6113, 0.1165, 0.9198], ["O", 0.3381, 0.5723, 0.8962], ["O", 0.68, 0.4281, 0.7067], ["O", 0.6537, 0.9534, 0.5843], ["Ti", 0.8225, 0.6715, 0.6584], ["O", 0.9153, 0.4213, 0.7098], ["O", 0.4317, 0.2845, 0.7998], ["O", 0.7365, 0.2209, 0.4924], ["O", 0.9529, 0.2418, 0.8548], ["O", 0.4412, 0.0867, 0.6096], ["O", 0.6184, 0.6226, 0.99], ["Ti", 0.0637, 0.5817, 0.5913], ["Ti", 0.0838, 0.3344, 0.5223], ["O", 0.6677, 0.9787, 0.6823], ["Ti", 0.5574, 0.5408, 0.6891], ["O", 0.4693, 0.7357, 0.5832], ["O", 0.2659, 0.0147, 0.5576], ["Ti", 0.9207, 0.9764, 0.8193], ["O", 0.5396, 0.9743, 0.9423], ["O", 0.5284, 0.2221, 0.9536], ["O", 0.9618, 0.6066, 0.6369], ["Y", 0.7789, 0.3598, 0.5523], ["O", 0.4467, 0.5454, 0.64], ["Ti", 0.3285, 0.6606, 0.6067], ["O", 0.8308, 0.4577, 0.865], ["O", 0.4424, 0.7459, 0.9531], ["Ti", 0.5258, 0.6715, 0.7767], ["O", 0.9081, 0.0089, 0.8779], ["Ti", 0.319, 0.8338, 0.707], ["O", 0.9728, 0.704, 0.5507], ["O", 0.9532, 0.238, 0.9499], ["Y", 0.7522, 0.0386, 0.5255], ["Ti", 0.4581, 0.6671, 0.8777], ["O", 0.7503, 0.8039, 0.5045], ["O", 0.1267, 0.2204, 0.4779], ["Ti", 0.5522, 0.2222, 0.605], ["O", 0.9519, 0.2247, 0.5476], ["Ti", 0.8913, 0.2048, 0.7699], ["O", 0.8594, 0.8714, 0.4394], ["Ti", 0.5646, 0.5557, 0.588], ["O", 0.5578, 0.0048, 0.4989], ["Ti", 0.8069, 0.7096, 0.5496], ["O", 0.0817, 0.475, 0.4868], ["O", 0.1826, 0.9126, 0.7281], ["Ti", 0.9682, 0.1789, 0.6045], ["Ti", 0.7744, 0.3002, 0.6798], ["O", 0.8607, 0.3004, 0.6274], ["Ti", 0.9969, 0.7161, 0.8128], ["O", 0.1665, 0.6648, 0.8223], ["O", 0.1316, 0.1649, 0.6134], ["O", 0.2772, 0.9609, 0.9551], ["O", 0.7191, 0.5662, 0.5538], ["O", 0.1908, 0.7112, 0.5783], ["Ti", 0.3266, 0.2861, 0.7523], ["O", 0.3045, 0.7602, 0.6551], ["O", 0.1933, 0.361, 0.703], ["Y", 0.1134, 0.8656, 0.5381], ["O", 0.3845, 0.8757, 0.4667], ["O", 0.0102, 0.0769, 0.778], ["Ti", 0.2891, 0.1668, 0.5854], ["O", 0.6582, 0.5686, 0.7833], ["O", 0.4239, 0.596, 0.8195], ["O", 0.5382, 0.0739, 0.8603], ["O", 0.1134, 0.44, 0.8637], ["O", 0.9382, 0.5464, 0.7892], ["O", 0.2254, 0.318, 0.5517], ["Y", 0.3496, 0.4113, 0.8486], ["Ti", 0.248, 0.6049, 0.7763], ["Y", 0.4632, 0.9312, 0.5611], ["O", 0.6688, 0.5948, 0.6411], ["O", 0.4269, 0.838, 0.8702], ["O", 0.3694, 0.3742, 0.9852], ["O", 0.1261, 0.1202, 0.9876], ["Ti", 0.4872, 0.9651, 0.8163], ["O", 0.2087, 0.5219, 0.625], ["Ti", 0.5328, 0.0824, 0.7078], ["O", 0.7785, 0.3371, 0.7833], ["Y", 0.6243, 0.2329, 0.8189], ["O", 0.6011, 0.3937, 0.5931], ["O", 0.1292, 0.5977, 0.7353], ["Y", 0.1285, 0.6152, 0.9037], ["Ti", 0.686, 0.4672, 0.8923], ["O", 0.5626, 0.0593, 0.7682], ["O", 0.024, 0.3254, 0.7799], ["O", 0.7517, 0.0673, 0.9523], ["O", 0.6443, 0.64, 0.4599], ["Ti", 0.066, 0.4361, 0.735], ["O", 0.5558, 0.383, 0.8669], ["O", 0.8861, 0.0307, 0.6077], ["Ti", 0.3981, 0.3847, 0.5248], ["O", 0.4277, 0.2081, 0.7127], ["O", 0.4029, 0.5233, 0.5615], ["O", 0.0759, 0.891, 0.8157], ["Ti", 0.9743, 0.4032, 0.8368], ["O", 0.613, 0.6212, 0.8882], ["O", 0.4406, 0.2399, 0.5504], ["Ti", 0.7576, 0.9368, 0.6315], ["O", 0.8797, 0.3815, 0.464], ["O", 0.733, 0.4503, 0.9504], ["O", 0.8756, 0.8783, 0.9845], ["O", 0.8055, 0.6457, 0.7186], ["O", 0.5674, 0.6921, 0.7165], ["O", 0.4296, 0.9535, 0.7006], ["Ti", 0.4093, 0.8938, 0.9281], ["O", 0.3247, 0.3593, 0.4714]]}, "structure_after_r2scan": {"lattice_angstrom": [[10.88, 0.0, 0.0], [0.0, 10.88, 0.0], [0.0, 0.0, 30.526]], "sites_fractional": [["Si", 0.9686, 0.9686, 0.446], ["Si", 0.237, 0.2621, 0.4423], ["Si", 0.9931, 0.4716, 0.4422], ["Si", 0.2768, 0.7806, 0.4468], ["Si", 0.4912, 0.9759, 0.4487], ["Si", 0.7799, 0.2745, 0.4437], ["Si", 0.5516, 0.5266, 0.4485], ["Si", 0.7461, 0.7584, 0.4469], ["Si", 0.1243, 0.3756, 0.3928], ["Si", 0.3759, 0.1251, 0.407], ["Si", 0.1318, 0.8807, 0.4023], ["Si", 0.383, 0.6225, 0.4082], ["Si", 0.6347, 0.3795, 0.4008], ["Si", 0.8815, 0.1258, 0.402], ["Si", 0.6216, 0.8741, 0.3996], ["Si", 0.8818, 0.6288, 0.406], ["Si", 0.9982, 0.2462, 0.3539], ["Si", 0.2535, 0.006, 0.3574], ["Si", 0.0044, 0.7509, 0.3583], ["Si", 0.2574, 0.5083, 0.3569], ["Si", 0.5007, 0.2505, 0.3591], ["Si", 0.7495, 0.0028, 0.3571], ["Si", 0.4959, 0.7469, 0.3571], ["Si", 0.7585, 0.5056, 0.357], ["Si", 0.125, 0.125, 0.3118], ["Si", 0.375, 0.375, 0.3118], ["Si", 0.125, 0.625, 0.3118], ["Si", 0.375, 0.875, 0.3118], ["Si", 0.625, 0.125, 0.3118], ["Si", 0.875, 0.375, 0.3118], ["Si", 0.625, 0.625, 0.3118], ["Si", 0.875, 0.875, 0.3118], ["Si", 0.0, 0.0, 0.2673], ["Si", 0.25, 0.25, 0.2673], ["Si", 0.0, 0.5, 0.2673], ["Si", 0.25, 0.75, 0.2673], ["Si", 0.5, 0.0, 0.2673], ["Si", 0.75, 0.25, 0.2673], ["Si", 0.5, 0.5, 0.2673], ["Si", 0.75, 0.75, 0.2673], ["Si", 0.125, 0.375, 0.2227], ["Si", 0.375, 0.125, 0.2227], ["Si", 0.125, 0.875, 0.2227], ["Si", 0.375, 0.625, 0.2227], ["Si", 0.625, 0.375, 0.2227], ["Si", 0.875, 0.125, 0.2227], ["Si", 0.625, 0.875, 0.2227], ["Si", 0.875, 0.625, 0.2227], ["Si", 0.0, 0.25, 0.1782], ["Si", 0.25, 0.0, 0.1782], ["Si", 0.0, 0.75, 0.1782], ["Si", 0.25, 0.5, 0.1782], ["Si", 0.5, 0.25, 0.1782], ["Si", 0.75, 0.0, 0.1782], ["Si", 0.5, 0.75, 0.1782], ["Si", 0.75, 0.5, 0.1782], ["Si", 0.125, 0.125, 0.1336], ["Si", 0.375, 0.375, 0.1336], ["Si", 0.125, 0.625, 0.1336], ["Si", 0.375, 0.875, 0.1336], ["Si", 0.625, 0.125, 0.1336], ["Si", 0.875, 0.375, 0.1336], ["Si", 0.625, 0.625, 0.1336], ["Si", 0.875, 0.875, 0.1336], ["Si", 0.0003, 1.0, 0.0906], ["Si", 0.2489, 0.2474, 0.0891], ["Si", 0.9978, 0.5, 0.0869], ["Si", 0.2489, 0.7497, 0.0885], ["Si", 0.5013, 0.9994, 0.087], ["Si", 0.7492, 0.2496, 0.0887], ["Si", 0.4967, 0.5017, 0.0897], ["Si", 0.7494, 0.7496, 0.0863], ["Si", 0.1181, 0.3649, 0.0441], ["Si", 0.3736, 0.1234, 0.0427], ["Si", 0.1197, 0.8731, 0.0456], ["Si", 0.3645, 0.6175, 0.0435], ["Si", 0.6205, 0.3745, 0.0458], ["Si", 0.8749, 0.1217, 0.0456], ["Si", 0.6222, 0.8761, 0.0391], ["Si", 0.8749, 0.6235, 0.0394], ["Si", 0.0161, 0.2172, 0.9986], ["Si", 0.2236, 0.0156, 0.002], ["Si", 0.9827, 0.7746, 0.9972], ["Si", 0.2576, 0.4676, 0.0003], ["Si", 0.4747, 0.2765, 0.0011], ["Si", 0.7786, 0.9823, 0.9985], ["Si", 0.5119, 0.7189, 0.001], ["Si", 0.7192, 0.5145, 0.9997], ["O", 0.1975, 0.7547, 0.4904], ["O", 0.583, 0.8247, 0.7941], ["O", 0.537, 0.45, 0.4955], ["Ti", 0.801, 0.5072, 0.7559], ["O", 0.7311, 0.2158, 0.8874], ["O", 0.9961, 0.4476, 0.565], ["O", 0.4223, 0.4572, 0.7112], ["O", 0.2379, 0.1689, 0.7666], ["Ti", 0.8907, 0.167, 0.9007], ["O", 0.3626, 0.2966, 0.6277], ["O", 0.7841, 0.7725, 0.6014], ["O", 0.6317, 0.214, 0.6608], ["Ti", 0.3147, 0.4222, 0.6588], ["O", 0.8016, 0.1034, 0.8006], ["Y", 0.7354, 0.8396, 0.7349], ["O", 0.9726, 0.9808, 0.5005], ["O", 0.686, 0.1826, 0.572], ["O", 0.1797, 0.506, 0.9586], ["O", 0.3387, 0.9762, 0.8033], ["O", 0.0544, 0.7345, 0.9543], ["O", 0.8671, 0.8411, 0.7912], ["O", 0.2635, 0.4418, 0.7844], ["O", 0.8416, 0.8341, 0.6731], ["O", 0.9634, 0.7017, 0.8656], ["O", 0.3611, 0.7228, 0.7523], ["Ti", 0.1806, 0.0091, 0.7771], ["O", 0.8403, 0.184, 0.7132], ["Ti", 0.6171, 0.1213, 0.9218], ["O", 0.3428, 0.5756, 0.8968], ["O", 0.6837, 0.4294, 0.7056], ["O", 0.6532, 0.9509, 0.5818], ["Ti", 0.8214, 0.6711, 0.6562], ["O", 0.9214, 0.4238, 0.7101], ["O", 0.4437, 0.2908, 0.7983], ["O", 0.7358, 0.2222, 0.4915], ["O", 0.9596, 0.2464, 0.8549], ["O", 0.4408, 0.0849, 0.6066], ["O", 0.6183, 0.6216, 0.9879], ["Ti", 0.063, 0.581, 0.5896], ["Ti", 0.083, 0.3317, 0.5207], ["O", 0.6702, 0.9793, 0.6809], ["Ti", 0.5594, 0.5414, 0.6885], ["O", 0.4668, 0.7363, 0.5819], ["O", 0.2665, 0.0151, 0.5544], ["Ti", 0.9294, 0.9839, 0.8184], ["O", 0.5283, 0.9905, 0.9458], ["O", 0.5392, 0.2331, 0.9543], ["O", 0.9619, 0.6072, 0.6352], ["Y", 0.7758, 0.3571, 0.5494], ["O", 0.448, 0.5454, 0.6392], ["Ti", 0.3273, 0.6618, 0.6062], ["O", 0.8336, 0.4622, 0.8659], ["O", 0.4514, 0.751, 0.9506], ["Ti", 0.5298, 0.6749, 0.7778], ["O", 0.9151, 0.0131, 0.877], ["Ti", 0.3233, 0.8351, 0.7073], ["O", 0.9742, 0.6994, 0.5486], ["O", 0.9538, 0.2409, 0.9503], ["Y", 0.7546, 0.0371, 0.5226], ["Ti", 0.4654, 0.6739, 0.8822], ["O", 0.7503, 0.8016, 0.5035], ["O", 0.1267, 0.2196, 0.4767], ["Ti", 0.5517, 0.2199, 0.6027], ["O", 0.9494, 0.2234, 0.546], ["Ti", 0.8978, 0.2114, 0.7691], ["O", 0.8537, 0.8764, 0.439], ["Ti", 0.5606, 0.5543, 0.5856], ["O", 0.5618, 0.0049, 0.496], ["Ti", 0.8075, 0.7062, 0.5477], ["O", 0.0818, 0.4725, 0.4862], ["O", 0.1885, 0.9178, 0.728], ["Ti", 0.9679, 0.177, 0.6024], ["Ti", 0.7732, 0.2992, 0.6783], ["O", 0.8619, 0.2971, 0.6265], ["Ti", 0.9994, 0.7225, 0.8135], ["O", 0.168, 0.6716, 0.8228], ["O", 0.1306, 0.1631, 0.6106], ["O", 0.2714, 0.9545, 0.9553], ["O", 0.7179, 0.564, 0.5527], ["O", 0.1889, 0.7154, 0.5795], ["Ti", 0.3386, 0.2912, 0.7513], ["O", 0.3078, 0.7583, 0.6563], ["O", 0.1986, 0.3624, 0.7018], ["Y", 0.1132, 0.8651, 0.5359], ["O", 0.3864, 0.8757, 0.4667], ["O", 0.0181, 0.0854, 0.7769], ["Ti", 0.29, 0.1656, 0.5825], ["O", 0.663, 0.5731, 0.7828], ["O", 0.4311, 0.6039, 0.8215], ["O", 0.5464, 0.0759, 0.8602], ["O", 0.1125, 0.4491, 0.8633], ["O", 0.9359, 0.5563, 0.7906], ["O", 0.2267, 0.3175, 0.55], ["Y", 0.3634, 0.4178, 0.8487], ["Ti", 0.2503, 0.6092, 0.7775], ["Y", 0.4631, 0.9299, 0.5565], ["O", 0.6683, 0.5952, 0.64], ["O", 0.4346, 0.8434, 0.8703], ["O", 0.3711, 0.3753, 0.9847], ["O", 0.1254, 0.1193, 0.9862], ["Ti", 0.4943, 0.9682, 0.8168], ["O", 0.2096, 0.5211, 0.6238], ["Ti", 0.5402, 0.0817, 0.7081], ["O", 0.786, 0.3436, 0.7837], ["Y", 0.634, 0.2365, 0.8198], ["O", 0.5979, 0.3917, 0.5912], ["O", 0.1316, 0.5996, 0.7364], ["Y", 0.1312, 0.6192, 0.9058], ["Ti", 0.6912, 0.4691, 0.8944], ["O", 0.5709, 0.062, 0.7681], ["O", 0.0305, 0.334, 0.7799], ["O", 0.7523, 0.0631, 0.9526], ["O", 0.6443, 0.6396, 0.4594], ["Ti", 0.0734, 0.4371, 0.7335], ["O", 0.5624, 0.3846, 0.8673], ["O", 0.8854, 0.0279, 0.605], ["Ti", 0.3974, 0.3835, 0.5229], ["O", 0.4332, 0.2068, 0.7116], ["O", 0.4005, 0.5229, 0.5612], ["O", 0.0841, 0.9003, 0.8154], ["Ti", 0.9758, 0.4085, 0.8369], ["O", 0.6197, 0.6233, 0.8892], ["O", 0.4404, 0.2376, 0.5481], ["Ti", 0.7568, 0.9361, 0.6288], ["O", 0.8795, 0.3813, 0.4631], ["O", 0.74, 0.4509, 0.9516], ["O", 0.8766, 0.8769, 0.984], ["O", 0.8089, 0.6469, 0.7171], ["O", 0.5681, 0.6916, 0.7164], ["O", 0.4369, 0.9515, 0.7021], ["Ti", 0.408, 0.9015, 0.928], ["O", 0.3257, 0.3576, 0.4698]]}, "definitions": "The barrier for holes is the channel's valence edge less the insulator's, and that for electrons is the insulator's conduction edge less the channel's. By our own rule, the glass's valence edge passes over one filled level for every 20 anions, which in oxides usually puts it 0.2 to 0.7 eV under the highest, and with nitrogen can put it further. Its conduction edge passes over up to as many empty levels that are spread over fewer than ten atoms.", "notes_on_the_results": {"why_null": "Most of this design's stacks have no gap, so charge can cross their interfaces and pin the line-up. The mean barriers are left null, as are those of each stack with no gap."}, "run_times": ["r²SCAN and HSE06 on the channel's crystal in our DFT code (8 atoms): 26 s on 16 vCPUs (Intel Xeon).", "melt, quench and vibrations of the glass with PET-MAD, 6 runs (116 atoms): 1,840 to 1,941 s each on 4 vCPUs (AMD EPYC).", "r²SCAN relaxation of the glass in our DFT code, 6 runs (116 atoms): 172 to 366 s each on 16 vCPUs (AMD EPYC).", "levels of the glass in our DFT code, once with HSE06 and twice with dielectric-dependent PBE0, 6 runs (116 atoms): 298 to 775 s each on 16 vCPUs (AMD EPYC, Intel Xeon).", "melt and quench of the insulator on the channel with PET-MAD, 10 runs (220 atoms): 1,236 to 2,366 s each on 16 vCPUs (AMD EPYC).", "r²SCAN relaxation of the stack in our DFT code, 10 runs (220 atoms): 119 to 293 s each on 16 vCPUs (AMD EPYC, Intel Xeon)."]}